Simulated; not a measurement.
{"formula": "GdSi2", "space_group": "P6/mmm", "property": "relaxed structure and formation energy", "method": {"name": "r²SCAN", "program": "dft", "known_error": "On alloys and other crystals with few anions or none in our tests, it missed measured formation enthalpies by 0.05 eV per atom and volumes by 1.5% on average. Its competing phases and elements may have used any of our builds. Put on one zero, their energies agreed within 0.13 meV per atom in nine of ten, but about one magnetic run in fifty ended in another state."}, "notes": ["A learned potential took the relaxation's first steps, and DFT finished it. No distortion of lower symmetry was looked for, except any that an order of spins or orbitals brings, so the crystal may be unstable against one.", "The hull is built from a list of measured and predicted phases of these elements, in the same method. Most of those were relaxed by a learned potential and then loosely by DFT, which in a few left the potential's cell as it was.", "The states at the Fermi level are averaged over about 0.1 eV.", "The formation energy is relative to ferromagnetic hcp Gd and diamond Si.", "r²SCAN can choose the wrong magnetic order in a metal."], "values": {"formation_energy_eV_per_atom": -0.575, "energy_above_hull_meV_per_atom": 46, "cohesive_energy_eV_per_atom": 5.03, "band_gap_eV": 0.0, "states_at_fermi_level_per_eV_per_atom": 0.34, "unenhanced_sommerfeld_coefficient_mJ_per_K2_per_mol_of_atoms": 0.79, "density_g_per_cm3": 6.12, "volume_Å3_per_atom": 19.32, "magnetic_order": "antiferromagnetic", "kind_of_order_is_decided_in_this_method": true, "net_moment_μB_per_formula_unit": 0.0, "dimensions_of_bonding": 3, "is_polar": false, "nearest_neighbours_Å": {"Si–Si": 2.34, "Gd–Si": 3.1}, "neighbours": {"Gd": "12 Si at 3.10 Å", "Si": "3 Si at 2.34 Å and 6 Gd at 3.10 Å"}, "lowest_mixture_of_other_formulas": [{"formula": "Gd10Si17", "space_group": "Imm2", "share_of_atoms": 0.9, "formation_energy_eV_per_atom": -0.691, "structure_is_by_analogy": true}, {"formula": "Si", "share_of_atoms": 0.1}], "energy_above_that_mixture_meV_per_atom": 46}, "measured": ["Measured on GdSi2 (phase not stated): band gap 0 eV (metallic, no gap).", "Measured on GdSi2 (tetragonal, I41/amd): density 6.19 g/cm³ (theoretical density).", "Measured on GdSi2 (phase not stated): density 6.43 g/cm³.", "Measured on GdSi2 (phase not stated): density 6.4 g/cm³."], "structure": {"cell": {"a": 4.061, "c": 4.058}, "sites": [["Gd", "1a", 0, 0, 0], ["Si", "2d", "1/3", "2/3", 0.5]], "relaxed_in": "r²SCAN", "before_relaxation": {"source": "a calculated one from the Materials Project", "space_group": "P6/mmm", "cell": {"a": 4.059, "c": 4.071}, "sites": [["Gd", "1a", 0, 0, 0], ["Si", "2d", "1/3", "2/3", 0.5]]}}, "notes_on_the_results": {"notes": ["Another structure of this formula, one from the Materials Project in space group I4_1/amd, lies 5 meV per atom below the crystal. That structure has a formation energy of −0.581 eV per atom and 19.4 Å³ per atom, and is listed with 6 atoms in its primitive cell. On its own mesh of k-points, that structure's gap is zero in r²SCAN. The Materials Project or the COD lists a sample in that space group.", "The relaxed crystal is itself among the listed phases, one from the Materials Project, and the Materials Project or the COD lists a sample in its space group."]}, "run_times": {"relaxation_and_ground_state": ["r²SCAN single point, 7 runs (spin-polarised): from 5 s (3 atoms, 6×6×6 k-mesh) to 14 s (6 atoms, 500 k-points, light settings) on 4 vCPUs (AMD EPYC), summing to 61 s.", "r²SCAN single point, 2 runs (12 atoms, 360 k-points, spin-polarised, light settings): 10 to 12 s each on 16 vCPUs (AMD EPYC).", "r²SCAN relaxation (3 atoms, 9×9×9 k-mesh, spin-polarised, 4 steps): 11 s on 4 vCPUs (AMD EPYC).", "r²SCAN relaxation, 2 runs (spin-polarised): 9 s (6 atoms, 864 k-points, 4 steps) and 13 s (3 atoms, 16×16×16 k-mesh, 5 steps) on 16 vCPUs (AMD EPYC).", "r²SCAN single point with band energies (6 atoms, 864 k-points, bands at 158 k-points, spin-polarised): 9 s on 16 vCPUs (AMD EPYC).", "Together these used 19 vCPU-minutes."]}}